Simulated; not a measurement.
{"formula": "Na2In2Te3S", "space_group": "C2", "property": "spin–orbit splittings at the band edges", "method": {"name": "r²SCAN with spin–orbit coupling", "program": "dft", "known_error": "In our tests on 11 semiconductors with no atom heavier than tellurium, r²SCAN's split-off energies were typically 5% under the measured ones (in Carrier and Wei, arXiv:cond-mat/0403409), while its gaps are usually too narrow, and its spin splittings have had only one test against measurement (Sakano et al., arXiv:1205.3005)."}, "notes": ["The bands, and so the gap, were made self-consistent with spin–orbit coupling, with no atom moved.", "Coordinates of k are in the reciprocal axes of the conventional cell.", "The remaining notes are on the crystal's structure and ground state.", "The gap in r²SCAN+rVV10 is typically 20 to 30% too narrow, by our tests.", "With spin–orbit coupling a gap in r²SCAN+rVV10 is usually too narrow, so it needn't be nearer the real one than the gap without."], "caution": "Some of these results are doubtful; see the notes after them.", "structure": {"cell": {"a": 12.537, "b": 7.181, "c": 7.009, "beta": 121.15}, "sites": [["Na", "4c", 0.0986, 0, 0.8288], ["In", "4c", 0.1209, 0.4598, 0.3833], ["Te", "2a", 0, 0.6796, 0], ["Te", "4c", 0.2485, 0.714, 0.7278], ["S", "2b", 0, 0.2664, 0.5]], "relaxed_in": "r²SCAN+rVV10", "starting_structure": "a calculated one from the Open Quantum Materials Database"}, "values": {"r²SCAN_gap_without_the_coupling_eV": 1.9, "r²SCAN_gap_with_the_coupling_eV": 1.79, "valence_top_at": "near k = (0, 0, 0.02)", "conduction_bottom_at": "near k = (0.02, 0, 0)", "valence_spin_splitting_meV": 10, "valence_spin_splitting_coefficient_α_eV_Å": 0.27, "conduction_spin_splitting_meV": 7, "conduction_spin_splitting_coefficient_α_eV_Å": 0.3}, "ground_state": {"method": "r²SCAN+rVV10", "program": "dft", "energy_above_hull_meV_per_atom": 39, "magnetic_order": "none"}, "notes_on_the_results": {"notes": ["Without the coupling, the valence edge at Γ has three levels within 496 meV. With it, the second pair of levels there lies 358 meV lower than the first, and the third 922 meV lower. The closest fit to one threefold level has a split-off energy of 658 meV. That doesn't count as a value, since levels so far apart may be unrelated, and fit by chance.", "Without the coupling, the conduction edge isn't a threefold level that lies clear of the other bands, so it gets no split-off energy.", "Spins at the valence edge: the band's two branches lie 9.7 meV apart. The edge lies 0.022 Å⁻¹ from Γ, where time reversal makes them meet, and 2.6 meV higher than the band there. Near Γ they part by 2αk, with a linear coefficient α of 0.27 eV Å along [2 0 3], 0.22 along [0 1 0], and 0.09 at right angles to both. The spins mix Rashba's pattern with Dresselhaus's. Their component along any one axis makes up at most 55% of their squared length, with each direction of k weighted by its splitting squared. Rashba's pattern makes up 41% of the spins' squared length, with the same weights.", "Spins at the conduction edge: the band's two branches lie 7.3 meV apart. The edge lies 0.012 Å⁻¹ from Γ, where time reversal makes them meet, and 1.3 meV lower than the band there. Near Γ they part by 2αk, with a linear coefficient α of 0.30 eV Å roughly along [3 0 2], 0.19 roughly along [0 0 1], and next to nothing at right angles to both. The spins circle round the point at right angles to k, in Rashba's pattern. Their component along any one axis makes up at most 72% of their squared length, with each direction of k weighted by its splitting squared. Rashba's pattern makes up 95% of the spins' squared length, with the same weights."]}, "run_times": {"this_property": ["r²SCAN single point, 2 runs (8 atoms): 5 s (48 k-points) and 36 s (144 k-points) on 4 vCPUs.", "r²SCAN single point with band energies, 2 runs (8 atoms, 48 k-points): 19 s (bands at 5 k-points) and 56 s (bands at 88 k-points) on 4 vCPUs (Intel Xeon).", "r²SCAN+SOC single point with band energies (8 atoms, 48 k-points, with a search for the band edges over many further k-points): 31 s on 16 vCPUs (Intel Xeon).", "Together these used 16 vCPU-minutes."]}}